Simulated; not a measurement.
{"formula": "C8H6S2", "space_group": "P2_1/c", "property": "effective masses", "method": {"name": "r²SCAN+rVV10 without spin–orbit coupling or phonons, as the bare bands' conductivity masses, averaged over each edge's carriers at 300 K", "program": "The DFT code and BoltzTraP2 26.3.1"}, "notes": ["A carrier's mass is the harmonic mean over directions.", "The distance to the next band is the least at one k-point, among the states within 0.1 eV of the edge.", "Coordinates of k are in the reciprocal axes of the conventional cell.", "The remaining notes are on the crystal's structure and ground state.", "In a crystal of molecules, the gap in r²SCAN+rVV10 was typically 35 to 45% narrower than by G₀W₀ in our tests."], "values": {"electron_mass_mₑ": 3.0, "electron_masses_by_direction_mₑ": {"along b": 1.2, "at 2° from c": 7.8, "at 2° from the normal to the bc plane": 27}, "electron_density_of_states_mass_mₑ": 7.5, "effective_density_of_conduction_states_at_300_K_per_cm3": 5.2e+20, "conduction_bottom_at": "near k = (0.44, 0.45, 0.03)", "distance_to_the_next_conduction_band_eV": 0.0, "hole_mass_mₑ": 4.2, "hole_masses_by_direction_mₑ": {"at 2° from c": 2.5, "along b": 3.9, "at 2° from the normal to the bc plane": 16}, "hole_density_of_states_mass_mₑ": 4.2, "effective_density_of_valence_states_at_300_K_per_cm3": 2.1e+20, "valence_top_at": "Γ", "distance_to_the_next_valence_band_eV": 0.15}, "structure": {"cell": {"a": 7.493, "b": 5.697, "c": 8.933, "beta": 105.48}, "sites": [["C", "4e", 0.0743, 0.0196, 0.0687], ["C", "4e", 0.1008, 0.2052, 0.1713], ["C", "4e", 0.2627, 0.1823, 0.2955], ["C", "4e", 0.3592, 0.5191, 0.7863], ["H", "4e", 0.0068, 0.147, 0.6574], ["H", "4e", 0.3066, 0.1891, 0.8873], ["H", "4e", 0.4869, 0.5819, 0.8633], ["S", "4e", 0.2527, 0.6817, 0.626]], "relaxed_in": "r²SCAN+rVV10", "starting_structure": "a measured one from the Crystallography Open Database"}, "ground_state": {"method": "r²SCAN+rVV10", "program": "dft", "energy_above_hull_meV_per_atom": 193, "magnetic_order": "none"}, "notes_on_the_results": {"on_the_method": {"known_error": "We have no test on crystals of molecules or on bands as narrow as its electrons' and holes', whose masses depend strongly on the functional, and whose real carriers often hop as small polarons."}}, "run_times": {"this_property": ["r²SCAN+rVV10 single point with band energies, 6 runs (32 atoms, 24 k-points): from 7 s (bands at 48 k-points) to 18 s (bands at 320 k-points) on 16 vCPUs (AMD EPYC), summing to 77 s.", "r²SCAN+rVV10 single point with band energies (32 atoms, 24 k-points, bands at 1 k-point): 10 s on 4 vCPUs (Intel Xeon).", "BoltzTraP2, band interpolation and Boltzmann transport (32 atoms, 4 bands, 795 irreducible k-points): 21 s on 4 vCPUs (AMD EPYC).", "Together these used 23 vCPU-minutes."]}}